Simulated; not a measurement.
{"formula": "Na6Ge2Se7", "space_group": "C2/c", "property": "relaxed structure and formation energy", "method": {"name": "r²SCAN+rVV10", "program": "dft", "known_error": "On compounds with a large volume per atom in our tests, it missed measured formation enthalpies by 0.06 eV per atom and volumes by 1.7% on average. Its competing phases and elements may have used any of our builds. Put on one zero, their energies agreed within 0.13 meV per atom in nine of ten, but about one magnetic run in fifty ended in another state."}, "notes": ["A learned potential took the relaxation's first steps, and DFT finished it. No distortion of lower symmetry was looked for, except any that an order of spins or orbitals brings, so the crystal may be unstable against one.", "The hull is built from a list of measured and predicted phases of these elements, in the same method. Most of those were relaxed by a learned potential and then loosely by DFT, which in a few left the potential's cell as it was.", "A label such as Na1 counts that element's sites, in the structure's order.", "The formation energy is relative to bcc Na, diamond Ge and trigonal Se.", "Our list of phases has no other structure of this formula, so none was compared.", "The gap in r²SCAN+rVV10 is typically 20 to 30% too narrow, by our tests."], "structure": {"cell": {"a": 9.359, "b": 10.889, "c": 15.703, "beta": 104.58}, "sites": [["Na", "4a", 0, 0, 0], ["Na", "4e", 0, 0.0804, 0.25], ["Na", "8f", 0.1198, 0.3551, 0.575], ["Na", "8f", 0.2256, 0.2218, 0.86], ["Ge", "8f", 0.158, 0.4175, 0.3625], ["Se", "4e", 0, 0.5404, 0.25], ["Se", "8f", 0.0493, 0.238, 0.397], ["Se", "8f", 0.1237, 0.127, 0.6789], ["Se", "8f", 0.196, 0.4328, 0.9744]], "relaxed_in": "r²SCAN+rVV10", "before_relaxation": {"source": "a measured one from the Crystallography Open Database", "space_group": "C2/c", "cell": {"a": 9.451, "b": 10.914, "c": 15.874, "beta": 104.7}, "sites": [["Na", "4a", 0, 0, 0], ["Na", "4e", 0, 0.0799, 0.25], ["Na", "8f", 0.1165, 0.3558, 0.5735], ["Na", "8f", 0.2285, 0.2225, 0.8591], ["Ge", "8f", 0.1578, 0.4183, 0.3605], ["Se", "4e", 0, 0.5391, 0.25], ["Se", "8f", 0.0503, 0.2403, 0.3952], ["Se", "8f", 0.1275, 0.1266, 0.6796], ["Se", "8f", 0.1975, 0.4339, 0.9715]]}}, "values": {"formation_energy_eV_per_atom": -0.988, "energy_above_hull_meV_per_atom": 0, "cohesive_energy_eV_per_atom": 3.24, "band_gap_eV": 2.16, "gap_is_direct": true, "least_direct_gap_eV": 2.16, "density_g_per_cm3": 3.59, "volume_Å3_per_atom": 25.81, "magnetic_order": "none", "dimensions_of_bonding": 3, "is_polar": false, "nearest_neighbours_Å": {"Ge–Se": 2.33, "Na–Se": 2.82}, "neighbours": {"Na1": "6 Se (2 at 2.87, 2 at 3.08 and 2 at 3.15 Å) [NaSe₆ octahedron, angles 82 to 98°]", "Na2": "4 Se (2 at 2.82 and 2 at 2.89 Å) [NaSe₄, with angles of 77, 99, 105 and 143°]", "Na3": "6 Se at 2.97 to 3.41 Å", "Na4": "6 Se at 2.95 to 3.51 Å", "Ge": "4 Se at 2.33 to 2.40 Å [GeSe₄ tetrahedron, angles 96 to 114°]", "Se1": "2 Ge at 2.40 Å (112° apart) and 4 Na (2 at 3.41 and 2 at 3.51 Å)", "Se2, Se3 and Se4": "1 Ge at 2.33 to 2.36 Å and 5 Na at 2.82 to 3.34 Å"}, "shortest_distances_of_other_pairs_Å": {"Na–Ge": 3.5, "Na–Na": 3.91, "Ge–Ge": 4.0}, "lowest_mixture_of_other_formulas": [{"formula": "Na4GeSe4", "space_group": "P-42_1c", "share_of_atoms": 0.6, "formation_energy_eV_per_atom": -1.045, "structure_is_by_analogy": true}, {"formula": "Na2GeSe3", "space_group": "P2_1/c", "share_of_atoms": 0.4, "formation_energy_eV_per_atom": -0.889, "structure_is_from": "the Materials Project"}], "energy_above_that_mixture_meV_per_atom": -6}, "measured": ["Measured at 293 K: a = 9.451 Å, b = 10.914 Å, c = 15.874 Å and β = 104.70° (Revue de Chimie Minerale 23, 8, 1986; COD 1518103). The relaxed volume is 2.2% smaller. In the measured cell, the relaxed fractional coordinates put every atom within 0.06 Å of its measured place.", "Measured: volume 26.40 Å³/atom (293 K, diffraction)."], "notes_on_the_results": {"notes": ["Through its 4 to 6 Se, each Na shares faces with 0 to 2 Na, edges with 4 to 10 Na and 0 to 3 Ge, and corners with 4 to 8 Na (Na–Se–Na 83 to 173°) and 1 to 5 Ge. Through its 4 Se, Ge shares edges with 5 Na, and corners with 9 Na and 1 Ge (Ge–Se–Ge 112°).", "The relaxed crystal is itself among the listed phases, one from the Materials Project, and the Materials Project or the COD lists a sample in its space group.", "No moments survive from a start with parallel spins.", "The band gap is direct, at Γ."]}, "run_times": {"relaxation_and_ground_state": ["r²SCAN+rVV10 single point (30 atoms, 18 k-points, spin-polarised): 91 s on 4 vCPUs (Intel Xeon Platinum 8488C).", "r²SCAN+rVV10 single point (30 atoms, 60 k-points): 22 s on 16 vCPUs (AMD EPYC).", "r²SCAN+rVV10 relaxation (30 atoms, 18 k-points, 6 steps): 20 s on 16 vCPUs (AMD EPYC).", "r²SCAN+rVV10 single point with band energies (30 atoms, 18 k-points, bands at 58 k-points): 4 s on one H100 GPU.", "r²SCAN+rVV10 single point with band energies (30 atoms, 18 k-points, bands at 5 k-points): 54 s on 4 vCPUs (Intel Xeon Platinum 8488C).", "Together these used 21 vCPU-minutes and 4 s of an H100."]}}